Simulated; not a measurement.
{"formula": "BaFe2(PO4)2", "space_group": "P1", "property": "electronic permittivity and Born charges", "method": {"name": "HSE06 perturbation theory, with the ions held, on the structure from r²SCAN+U (U = 2.5 eV on Fe), in its magnetic order", "program": "dft", "known_error": "In our tests of HSE06 on 15 magnetic insulators, beside four in which it gave no value or didn't finish, the electronic permittivity was typically 6% from the measured one, and no crystal's mean error was much over 10%, except in two compounds of Eu, whose values were 20 and 51% too high."}, "notes": ["The indices and the reflectance, at normal incidence, hold well below the gap and above the vibrations, and the polarisability is by Clausius and Mossotti's relation. A single permittivity is a mean over directions, and the single index and the reflectance follow from the mean electronic permittivity. The principal indices are listed lowest first, and the birefringence is their spread.", "Tensors have x along a and y in the plane of a and b, and a Born tensor is that of the atom at its site's listed position, with a row for each direction of the field. An element's sites are numbered in the structure's order.", "The structure's stability wasn't tested in HSE06.", "The remaining notes are on the crystal's structure and ground state.", "In our tests on oxides, the gap in r²SCAN with a U missed measured ones by 0.5 eV on average, and was about as often too wide as too narrow.", "r²SCAN+U can choose the wrong magnetic order, or give one to a crystal that really has none.", "With a U, an order of the d orbitals can distort a crystal far more than it really does."], "structure": {"cell": {"a": 4.882, "b": 4.886, "c": 8.27, "alpha": 73.25, "beta": 73.7, "gamma": 60.16}, "sites": [["Ba", "1a", 0, 0, 0], ["Fe", "1a", 0.1728, 0.1665, 0.4898], ["Fe", "1a", 0.8265, 0.8405, 0.5106], ["P", "1a", 0.4232, 0.4301, 0.7279], ["P", "1a", 0.5822, 0.5793, 0.2728], ["O", "1a", 0.1552, 0.4438, 0.6528], ["O", "1a", 0.2579, 0.853, 0.3394], ["O", "1a", 0.3497, 0.3614, 0.9215], ["O", "1a", 0.4347, 0.7568, 0.6679], ["O", "1a", 0.5769, 0.2495, 0.3419], ["O", "1a", 0.6369, 0.6411, 0.0791], ["O", "1a", 0.7536, 0.1609, 0.665], ["O", "1a", 0.8579, 0.5733, 0.3352]], "relaxed_in": "r²SCAN+U (U = 2.5 eV on Fe)", "starting_structure": "a calculated one from the Materials Project"}, "values": {"electronic_permittivity": 3.13, "refractive_index": 1.77, "principal_refractive_indices": [1.721, 1.779, 1.806], "birefringence": 0.085, "reflectance_below_the_gap": 0.077, "electronic_polarisability_Å3_per_formula_unit": 16.0, "electronic_permittivity_tensor": [[3.26, 0, 0.01], [0, 3.17, 0], [0.01, 0, 2.96]], "born_charges_e": [{"site": "Ba", "mean": 2.77, "tensor": [[2.75, 0.01, 0.01], [-0.01, 2.74, 0], [0, 0, 2.82]]}, {"site": "Fe1", "mean": 2.31, "tensor": [[2.35, 0.31, 0], [0.41, 2.57, 0.16], [0.05, 0.14, 2.01]]}, {"site": "Fe2", "mean": 2.34, "tensor": [[2.41, -0.33, 0.08], [-0.43, 2.6, -0.12], [0.08, -0.13, 2.01]]}, {"site": "P1", "mean": 3.59, "tensor": [[3.63, -0.04, 0.04], [-0.02, 3.57, -0.01], [0, -0.02, 3.58]]}, {"site": "P2", "mean": 3.59, "tensor": [[3.51, 0, 0.01], [0.04, 3.68, -0.01], [-0.01, 0.01, 3.59]]}, {"site": "O1", "mean": -1.93, "tensor": [[-2.53, -0.02, -0.72], [-0.04, -1.67, 0.04], [-0.63, 0.06, -1.58]]}, {"site": "O2", "mean": -1.83, "tensor": [[-1.71, 0.5, 0.24], [0.43, -2.2, -0.61], [0.18, -0.57, -1.58]]}, {"site": "O3", "mean": -1.75, "tensor": [[-1.48, -0.02, 0.04], [-0.01, -1.5, 0.01], [0.08, 0.02, -2.27]]}, {"site": "O4", "mean": -1.82, "tensor": [[-1.65, -0.36, 0.36], [-0.44, -2.25, 0.5], [0.33, 0.42, -1.56]]}, {"site": "O5", "mean": -1.85, "tensor": [[-1.65, -0.45, 0.36], [-0.38, -2.31, 0.57], [0.29, 0.5, -1.59]]}, {"site": "O6", "mean": -1.75, "tensor": [[-1.48, 0, -0.02], [0.01, -1.48, -0.01], [-0.04, -0.01, -2.27]]}, {"site": "O7", "mean": -1.83, "tensor": [[-1.76, 0.47, 0.26], [0.51, -2.14, -0.56], [0.21, -0.49, -1.58]]}, {"site": "O8", "mean": -1.85, "tensor": [[-2.39, -0.06, -0.64], [-0.08, -1.6, 0.03], [-0.54, 0.07, -1.57]]}]}, "ground_state": {"method": "r²SCAN+U", "program": "dft", "energy_above_hull_meV_per_atom": 0, "magnetic_order": "antiferromagnetic"}, "notes_on_the_results": {"notes": ["The remaining notes are on the crystal's structure and ground state.", "The crystal's relaxation began in space group P-1 with 13 atoms in the primitive cell, and didn't keep that symmetry."]}, "run_times": {"this_property": ["HSE06 single point (26 atoms, 12 k-points, spin-polarised): 6.5 min on 16 vCPUs (AMD EPYC).", "HSE06 DFPT permittivity and Born charges with their ground state (26 atoms, 12 k-points, further k-points of its own for the field's response, spin-polarised): 5.0 min on 32 vCPUs (Intel Xeon).", "Together these used 4.4 vCPU-hours."]}}